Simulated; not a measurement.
{"formula": "Li2O", "space_group": "Fm-3m", "property": "dielectric response", "method": {"name": "r²SCAN perturbation theory, at 0 K", "program": "dft", "known_error": "In our tests against measurements, in r²SCAN, electronic permittivities of main-group and closed-shell compounds were typically 4% too high (65 crystals), and static ones under 20 were 4% off (85, mostly measured at room temperature)."}, "notes": ["The indices and the reflectance, at normal incidence, hold well below the gap and above the vibrations, and the polarisability is by Clausius and Mossotti's relation.", "The listed frequencies are harmonic, at Γ and transverse, with each degenerate set given once. Stability away from Γ wasn't calculated.", "The remaining notes are on the crystal's structure and ground state.", "The gap in r²SCAN is typically 20 to 30% too narrow, by our tests."], "values": {"static_permittivity": 6.99, "electronic_permittivity": 2.74, "ionic_permittivity": 4.25, "refractive_index": 1.65, "principal_refractive_indices": [1.654, 1.654, 1.654], "birefringence": 0.0, "reflectance_below_the_gap": 0.061, "electronic_polarisability_Å3_per_formula_unit": 2.09, "static_permittivity_tensor": [[6.99, 0, 0], [0, 6.99, 0], [0, 0, 6.99]], "electronic_permittivity_tensor": [[2.74, 0, 0], [0, 2.74, 0], [0, 0, 2.74]], "born_charges_e": [{"site": "Li", "mean": 0.9}, {"site": "O", "mean": -1.8}], "infrared_active_frequencies_cm-1": [459], "permittivity_that_each_adds": [4.25], "other_optical_frequencies_cm-1": [546], "highest_polar_longitudinal_frequency_cm-1": 734}, "measured": ["The measured highest Raman-active phonon that isn't an LO mode is about 520 cm⁻¹, by Raman spectroscopy (Raji-Adefila et al., arXiv:2306.08735, 2023).", "The measured static permittivity is 8.06, by infrared reflectivity, on a single crystal (quoted by Shannon et al., American Mineralogist, 1992).", "The measured electronic permittivity is 2.68, on a single crystal (quoted by Sony and Shukla, arXiv:0801.3308, 2008).", "The measured refractive index is 1.644, for light of 589 nm (quoted by Wikipedia).", "A measured frequency includes anharmonicity, which a harmonic one leaves out, and a mode that the measurement doesn't see can lie higher.", "A static permittivity can change greatly with temperature where a phonon is soft.", "An index that is measured with visible or near-infrared light lies above its long-wavelength limit, and the more so the nearer the light is to the gap.", "Measured: electronic permittivity 2.68 (infrared reflectivity).", "Measured: highest zone-centre phonon 520 cm⁻¹ (antifluorite, powder, Raman spectroscopy).", "Measured: refractive index 1.64 (at 590 nm).", "Measured: static permittivity 6 (at 7-15 GHz, before irradiation, microwave cavity perturbation).", "Measured: static permittivity 8.1 (single crystal, 298 K)."], "structure": {"cell": {"a": 4.573}, "sites": [["Li", "8c", 0.25, 0.25, 0.25], ["O", "4a", 0, 0, 0]], "relaxed_in": "r²SCAN", "starting_structure": "a measured one from the Crystallography Open Database"}, "ground_state": {"method": "r²SCAN", "program": "dft", "energy_above_hull_meV_per_atom": 0, "magnetic_order": "none"}, "notes_on_the_results": {"notes": ["The ions' part of the static permittivity comes from the vibration at 459 cm⁻¹, whose kinetic energy is 54% Li and 46% O.", "The lowest optical vibration's kinetic energy is 54% Li and 46% O, and the highest one's 100% Li.", "The structure's symmetry forbids piezoelectricity."]}, "run_times": {"this_property": ["r²SCAN DFPT Γ-point phonons, permittivity and Born charges with their ground state (3 atoms, 7×7×7 k-mesh): 3 s on 4 vCPUs (AMD EPYC)."]}}